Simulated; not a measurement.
{"formula": "TmPtSb", "space_group": "F-43m", "property": "point defect", "of": {"defect": "O on Sb's site"}, "method": {"name": "r²SCAN supercell at one k-point, searched from several starting structures in PBEsol, corrected for its size, and set against HSE06's band edges", "program": "VASP 6.6.1, with our DFT code for the band edges and the permittivity, and pydefect 0.10.1 for the correction"}, "notes": ["Charges from +1 to −3 were calculated, in a supercell of 48 atoms whose images lie 11.3 Å apart. There, at one mean-value k-point, away from Γ, VASP relaxed 22 defect structures with PBEsol, and then, with r²SCAN, the best at each charge that the defect held. A relaxation stops, often at its first step in the second functional, once it is predicted to gain under 4 meV more in the first or 8 meV in the second, and that gain is counted. One that runs out of steps may have up to 50 meV left. The size correction (after Kumagai and Oba) uses a static permittivity of 16.8, from our DFT code's perturbation theory with r²SCAN. That functional gives this crystal a direct gap of only 0.29 eV, so the permittivity is a rough one, from a coarse k-mesh that avoids the points of high symmetry.", "This method can miss carriers that trap themselves on low-spin Co in its oxides, so it may miss one on Pt here, and a shallow level may in truth be deep.", "O₂ is taken as no richer than at 1000 K and 1 bar, and all else is at 0 K.", "The remaining notes are on the crystal's structure and ground state.", "Tm is calculated as trivalent, with its 4f electrons held in the core, so their moment and levels are left out. Its PAW file is pslibrary's, regenerated with an added f projector that was set by agreement with VASP.", "Tm's empty 4f level may really lie below the conduction band, and narrow the gap.", "The ground state's band edges weren't searched for again with spin–orbit coupling, so its gap with that may be too wide. The ground state's two gaps alone don't show whether spin–orbit coupling has inverted the bands.", "With spin–orbit coupling a gap in r²SCAN is usually too narrow, unless the bands are inverted, so it needn't be nearer the real one than the gap without.", "The ground state's values with spin–orbit coupling are our DFT code's without it, plus the changes that VASP finds in r²SCAN, since our DFT code can't add it with our PAW files that hold 4f electrons in the core."], "caution": "The crystal's structure or ground state is in some doubt; see the notes after the results.", "values": {"host_band_gap_eV": 0.61, "stable_charges": [0, -1], "transition_levels": [{"charges": "0/-1", "above_valence_band_eV": 0.01, "below_conduction_band_eV": 0.6, "kind": "shallow acceptor"}], "formation_energy_with_fermi_level_at_valence_band_top_eV": {"+1": 4.93, "0": 4.51, "-1": 4.53, "-2": 5.34, "-3": 6.41}, "formation_energy_with_fermi_level_in_mid_gap_eV": 4.22, "growth_for_these_energies": {"favours_the_defect": "most", "chemical_potentials_from_elements_at_0_K_eV": {"O": -4.64, "Sb": -0.53}, "in_equilibrium_with": ["solid Tm₂O₃ from the Materials Project", "solid TmPt₃ from the Materials Project"]}}, "structure": {"cell": {"a": 6.511}, "sites": [["Tm", "4a", 0, 0, 0], ["Pt", "4c", 0.25, 0.25, 0.25], ["Sb", "4b", 0.5, 0.5, 0.5]], "relaxed_in": "r²SCAN", "starting_structure": "a calculated one from the Materials Project"}, "ground_state": {"method": "r²SCAN", "program": "our DFT code", "energy_above_hull_meV_per_atom": 0, "magnetic_order_without_4f_moments": "none"}, "notes_on_the_results": {"notes": ["Aligned by the mean electrostatic potential, HSE06's valence-band top lies 0.14 eV below r²SCAN's, and its conduction-band bottom 0.19 eV above r²SCAN's, whose gap is 0.28 eV with the supercell's settings. These values leave out spin–orbit coupling, which narrows the ground state's gap by 0.23 eV. The 4f electrons of Tm are held in the core, so any band edge, level or trapping that they would bring is left out. Unless it is said below, a deep level stays put while those edges move, so its depth changes by that edge's shift.", "The level (0/−1) is shallow: no deeper state of its hole was found by a search that began in PBEsol, and a hydrogen-like model with a calculated band mass of 0.31 free-electron masses binds it by roughly 0.015 eV. No positive state was found to be stable in the gap (though the crossing (+1/−1) lies only 0.20 eV inside the valence band).", "At a charge of −1, it has 3 Tm at 2.16 Å, where Sb had 4 Pt at 2.82 Å and 6 Tm at 3.26 Å (of which 3 Tm are now 4.45 to 4.47 Å away and 4 Pt are now 3.08 to 4.62 Å away), and lies 1.7 Å off the site.", "At a charge of +1 it or the atoms near it can rearrange, but the best such structure that was found misses being stable by 0.41 eV where it comes nearest: it has 3 Tm at 2.20 Å and 1 Pt at 3.02 Å, where Sb had 4 Pt at 2.82 Å and 6 Tm at 3.26 Å (of which 3 Tm are now 4.33 to 4.36 Å away and 3 Pt are now 3.09 to 4.53 Å away), and lies 1.5 Å off the site.", "At a charge of −2 and −3, where it isn't stable, the last carriers may be the band's own, which only so small a cell holds near the defect. The size correction reaches 1.6 eV, so the energy at a charge of −3 is less sure. Only the nearest neighbours are listed, so longer bonds may be left out.", "The remaining notes are on the crystal's structure and ground state.", "Without spin–orbit coupling, a narrow gap in r²SCAN of a compound of Sb, Te, Hg or Tl can be too wide as well as too narrow."], "on_the_method": {"known_error": "Twenty donors' levels were 0.15 eV from measured ones on average, but the seven deeper than 0.1 eV were 0.4 off and the worst 1.4; formation energies were 0.5 eV off for Schottky and Frenkel pairs, nearly all in halides, and a like calculation of neutral oxygen vacancies was 0.8 eV off."}}, "run_times": {"this_property": ["Our DFT code, r²SCAN single point (3 atoms, 5×5×5 k-mesh): 4 s on 4 vCPUs (AMD EPYC).", "Our DFT code, HSE06 single point (3 atoms, 6×6×6 k-mesh): 12 s on 16 vCPUs (AMD EPYC).", "Our DFT code, HSE06 single point with band energies (3 atoms, 6×6×6 k-mesh, bands at 2 k-points): 25 s on 16 vCPUs (AMD EPYC).", "Our DFT code, r²SCAN single point with band energies (3 atoms, 7×7×7 k-mesh, bands at 4 k-points): 5 s on 4 vCPUs (AMD EPYC).", "Our DFT code, r²SCAN DFPT permittivity and Born charges with their ground state (3 atoms, 5×5×5 k-mesh): 31 s on 4 vCPUs (AMD EPYC).", "Our DFT code, r²SCAN DFPT Γ-point phonons with their ground state (3 atoms, 5×5×5 k-mesh): 48 s on 4 vCPUs (AMD EPYC).", "pydefect, finite-size charge corrections, 24 runs: 2 to 3 s each on 4 vCPUs (AMD EPYC), summing to 49 s.", "Its runs, timed or not, include those on the perfect crystal, and any on an element, but not those behind its hull of competing phases."]}}